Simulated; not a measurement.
{"formula": "Ba3PrInS6", "space_group": "R-3c", "property": "refractive index and optical absorption", "method": {"name": "r²SCAN+rVV10 by independent particles, moved to HSE06's gap, without excitons, local fields, phonons or spin–orbit coupling", "program": "our DFT code", "known_error": "We have no test with 4f electrons held in the core, and in our tests on 54 other crystals with direct gaps over 1.2 eV, it missed the refractive index measured below the gap by 3% on average."}, "notes": ["The 4f electrons of Pr are held in the core, so every transition from or to them is missing, and the real crystal can absorb light below these onsets.", "Spin–orbit coupling, which is left out, may lower the onsets.", "The onsets share the error of HSE06's gap. In our tests on six semiconductors with 4f electrons in the core, HSE06's gap was narrower than the measured one, mostly an edge of absorption, by 0.35 eV on average and by up to 0.6.", "The remaining notes are on the crystal's structure and ground state.", "Pr is calculated as trivalent, with its 4f electrons held in the core, so their moment and levels are left out. Its PAW file is pslibrary's, regenerated with an added f projector that was set by agreement with VASP.", "The gap in r²SCAN+rVV10 is usually too narrow, but the 4f levels that are left out, above all Pr's and Tb's, can really lie inside a wide gap, and make the real one narrower still."], "structure": {"cell": {"a": 12.134, "c": 14.076}, "sites": [["Ba", "18e", 0.3787, 0, 0.25], ["Pr", "6a", 0, 0, 0.25], ["In", "6b", 0, 0, 0], ["S", "36f", 0.0269, 0.1862, 0.387]], "relaxed_in": "r²SCAN+rVV10", "starting_structure": "a guess, made by putting other elements into another crystal's structure, and relaxing or resizing it with learned potentials"}, "values": {"refractive_index_at_long_wavelengths": 2.34, "electronic_permittivity": 5.48, "refractive_index_at_589_nm": 2.47, "refractive_index_at_589_nm_by_polarisation": {"across c": 2.42, "along c": 2.55}, "birefringence_at_long_wavelengths": 0.094, "birefringence_at_589_nm": 0.122, "abbe_number": 14, "onset_of_direct_absorption_at_1_per_μm_eV": 3.47, "onset_above_band_gap_eV": 0.14, "onset_of_direct_absorption_at_10_per_μm_eV": 3.68, "direct_absorption_at_589_nm_per_μm": 0, "efficiency_of_an_ideal_solar_cell_0.5_μm_thick_by_direct_absorption_percent": 1.4}, "ground_state": {"method": "r²SCAN+rVV10", "program": "our DFT code", "energy_above_hull_meV_per_atom": 0, "magnetic_order_without_4f_moments": "none"}, "notes_on_the_results": {"notes": ["Every transition is moved up by 0.58 eV, which makes the least direct gap 3.41 eV, as in HSE06. The band gap in HSE06 is 3.34 eV, and without phonons nothing is absorbed between the two.", "The transition across r²SCAN+rVV10's least direct gap, at Γ, is allowed: its Kane energy 2|p|²/m is 1.69 eV, as a mean over polarisations (0.00 across c and 5.1 along c). Another strong transition lies only 0.13 eV higher, and isn't counted.", "Some polarisation reaches 1 per μm at 3.42 eV, and at 3.54 eV all of them do, a spread of 0.12 eV. By axis, it is first reached at 3.54 eV across c and 3.42 eV along c.", "Up to 10 eV, the mean ε₂, smoothed by 0.1 eV, has peaks of 4.7 at 4.0 eV and 11 at 6.4 eV."]}, "run_times": {"this_property": ["Our DFT code, HSE06 single point with band energies (22 atoms, 3×3×3 k-mesh, bands at 3 k-points): 3.8 min on 16 vCPUs (Intel Xeon).", "Our DFT code, r²SCAN+rVV10 single point with independent-particle optics (22 atoms, 32 k-points, 237 bands, k·p interpolation between the k-points): 2.9 min on 4 vCPUs (Intel Xeon).", "Our DFT code, r²SCAN+rVV10 single point with independent-particle optics (22 atoms, 32 k-points, 1 k-point for the optics, 86 empty bands): 69 s on 4 vCPUs (Intel Xeon).", "Together these used 76 vCPU-minutes."]}}